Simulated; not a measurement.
{"formula": "CsSbPo2", "space_group": "P2_1/c", "property": "self-trapping of a carrier as a small polaron", "of": {"carrier": "electron"}, "method": {"name": "r²SCAN+rVV10 supercell at one k-point, searched from several distortions in PBEsol, with the carrier's self-interaction avoided by taking its energy from an orbital of the distorted, neutral cell and its forces from a run with a twentieth of it, and corrected for the cell's size", "program": "VASP 6.6.1, with our DFT code for the permittivities, and pydefect 0.10.1 for the correction", "known_error": "In 34 cases in oxides and halides, of which only three were free holes, it agreed with measurement on whether a carrier traps itself."}, "notes": ["A starting distortion around a single atom was calculated for Sb, and for no other element.", "The values leave out spin–orbit coupling.", "The remaining notes are on the crystal's structure and ground state.", "Rough estimates, from structures that learned potentials relaxed, put some other structures of this formula higher, and DFT didn't calculate them.", "Nearly all the compounds of Po from which the hull is built are copies of like elements' compounds, so a missing competing phase is likelier than usual.", "The ground state's band edges weren't searched for again with spin–orbit coupling, so its gap with that may be too wide. The ground state's two gaps alone don't show whether spin–orbit coupling has inverted the bands.", "Without spin–orbit coupling, the gap in r²SCAN+rVV10 of a compound of Pb, Bi or Po can be far wider than the real one, as it is in PbTe and Bi₂Te₃.", "With spin–orbit coupling a gap in r²SCAN+rVV10 is usually too narrow, unless the bands are inverted, so it needn't be nearer the real one than the gap without."], "structure": {"cell": {"a": 7.769, "b": 11.117, "c": 8.245, "beta": 103.47}, "sites": [["Cs", "4e", 0.1905, 0.0479, 0.2784], ["Sb", "4e", 0.4099, 0.6716, 0.3715], ["Po", "4e", 0.1449, 0.7564, 0.5354], ["Po", "4e", 0.3229, 0.0782, 0.7883]], "relaxed_in": "r²SCAN+rVV10", "starting_structure": "a guess, made by putting other elements into another crystal's structure, with its cell estimated from like compounds, by learned potentials and a fit to DFT's volumes"}, "values": {"trapping_energy_eV": 0.0}, "ground_state": {"method": "r²SCAN+rVV10", "program": "our DFT code", "energy_above_hull_meV_per_atom": 20, "magnetic_order": "none"}, "notes_on_the_results": {"notes": ["The supercell has 48 atoms, and its images lie 11.1 Å apart. In that cell, at one mean-value k-point, away from Γ, VASP relaxed three starting distortions with PBEsol, and then with r²SCAN+rVV10 the lowest that stayed localised and the likeliest that didn't. In r²SCAN+rVV10, at that k-point, the undistorted cell's lowest empty orbital is 61% on Po and 35% on Sb, counting only what lies within spheres about the atoms, which would miss much of it if it is s-like.", "No self-trapped electron was found. Held on a row of Sb atoms, 6.22 Å apart, that runs right through the supercell and its images, it costs 0.34 eV more than a free electron at the conduction-band bottom, and is on the verge of spreading out. So the trapping energy is given as 0. A large polaron, wider than the cell, isn't ruled out."]}, "run_times": {"this_property": ["Our DFT code, r²SCAN single point (16 atoms, 12 k-points): 47 s on 4 vCPUs (Intel Xeon).", "Our DFT code, r²SCAN single point (16 atoms, 60 k-points): 35 s on 16 vCPUs (Intel Xeon).", "Our DFT code, r²SCAN single point with band energies, 2 runs (16 atoms, 45 k-points): 44 s (bands at 31 k-points) and 62 s (bands at 100 k-points) on 16 vCPUs (Intel Xeon).", "Our DFT code, r²SCAN DFPT Γ-point phonons, permittivity and Born charges with their ground state (16 atoms, 60 k-points): 2.4 h on 16 vCPUs (Intel Xeon).", "pydefect, finite-size charge corrections, 3 runs: 3 to 7 s each on 4 vCPUs (AMD EPYC), summing to 16 s."]}}